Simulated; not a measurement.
{"formula": "MgZnSeS", "space_group": "R3m", "property": "phonon spectrum", "method": {"name": "harmonic phonons by finite displacements in r²SCAN", "program": "The DFT code for the forces and phonopy 4.13 for the interpolation, with our own scripts for the force constants and sums", "known_error": "In our tests of r²SCAN on insulators without moments, the highest optical frequency at Γ, without any longitudinal shift, was typically 1.3% from the measured one (91 crystals) and the entropy at 298 K 1.2% (62), with nine in ten within about 6 and 4%, but one soft polar mode was 30% too low."}, "notes": ["The force constants are from frozen waves at 8 distinct wavevectors, on a superlattice that is at least 16 Å across.", "The LO–TO splitting is from Born charges and ε∞ found by perturbation theory with r²SCAN.", "The optical frequencies at Γ are without the shift of the longitudinal modes.", "The sums over the modes are given whether or not the crystal survives to each temperature, and leave out anharmonicity and thermal expansion.", "An instability between the calculated wavevectors could be missed, as could a weak one to a uniform strain.", "The Debye temperature is that of a Debye spectrum with the same mean frequency, and can lie far from the usual one, which rests on the sound waves.", "The dispersion's lines are in the reciprocal axes of the conventional cell, and run from Γ up to the wave that doubles the primitive cell. A point with * is interpolated, which is least sure for the lowest branches, and can make a real mode imaginary. At ζ = 0 the longitudinal modes have their shift for that direction.", "Wavevectors q are in the reciprocal axes of the conventional cell.", "The remaining notes are on the crystal's structure and ground state.", "The gap in r²SCAN is typically 20 to 30% too narrow, by our tests."], "structure": {"cell": {"a": 4.011, "c": 19.619}, "sites": [["Mg", "3a", 0, 0, 0], ["Zn", "3a", 0, 0, 0.4923], ["Se", "3a", 0, 0, 0.8683], ["S", "3a", 0, 0, 0.3731]], "relaxed_in": "r²SCAN", "starting_structure": "a calculated one from the Alexandria database"}, "values": {"has_imaginary_modes": false, "highest_frequency_cm-1": 387, "optical_frequencies_at_gamma_cm-1": [73, 73, 188, 197, 197, 280, 300, 346, 346], "highest_longitudinal_frequency_at_gamma_cm-1": 387, "frequencies_at_zone_boundary_cm-1": {"q = (0, 0, 3/2)": [39, 39, 70, 70, 111, 152, 197, 197, 283, 345, 345, 370], "q = (0, 1/2, 1)": [61, 65, 89, 109, 192, 200, 204, 247, 272, 312, 344, 344], "q = (1/2, 0, 1/2)": [68, 99, 111, 113, 179, 198, 199, 229, 273, 326, 338, 343]}, "dispersion_cm-1": {"(ζ, 0, 0)": {"ζ = 0": [0, 0, 0, 73, 73, 188, 197, 220, 280, 300, 346, 387], "ζ = 3/8*": [63, 76, 108, 112, 170, 198, 210, 220, 271, 306, 343, 361], "ζ = 3/4": [60, 71, 97, 101, 150, 178, 197, 214, 268, 319, 343, 374], "ζ = 9/8*": [36, 59, 79, 81, 115, 163, 197, 206, 275, 340, 345, 369], "ζ = 3/2": [61, 65, 89, 109, 192, 200, 204, 247, 272, 312, 344, 344]}, "(ζ, ζ, 0)": {"ζ = 0": [0, 0, 0, 73, 73, 188, 197, 220, 280, 300, 346, 387], "ζ = 1/6*": [51, 75, 102, 117, 153, 192, 200, 216, 270, 299, 346, 372], "ζ = 1/4": [71, 90, 110, 151, 170, 197, 209, 223, 268, 304, 341, 353], "ζ = 1/3*": [81, 89, 100, 166, 185, 186, 211, 236, 267, 309, 325, 353], "ζ = 1/2": [61, 65, 89, 109, 192, 200, 204, 247, 272, 312, 344, 344]}, "(0, 0, ζ)": {"ζ = 0": [0, 0, 0, 73, 73, 193, 197, 197, 280, 346, 346, 370], "ζ = 3/8*": [12, 12, 36, 73, 73, 189, 197, 197, 281, 346, 346, 370], "ζ = 3/4*": [24, 24, 70, 72, 72, 177, 197, 197, 282, 345, 345, 370], "ζ = 9/8*": [34, 34, 71, 71, 97, 162, 197, 197, 283, 345, 345, 370], "ζ = 3/2": [39, 39, 70, 70, 111, 152, 197, 197, 283, 345, 345, 370]}}, "density_of_states": {"bin_width_cm-1": 20, "percent_of_modes": [0, 1, 3, 9, 11, 6, 3, 4, 5, 11, 10, 4, 0, 8, 0, 7, 3, 11, 4, 0]}, "mean_frequency_cm-1": 201, "mean_frequency_by_element_cm-1": {"Mg": 258, "Zn": 145, "Se": 154, "S": 248}, "debye_temperature_of_the_mean_frequency_K": 386, "widest_gap_cm-1": 18, "branch_groups": [{"branches": 8, "range_cm-1": [0, 247], "kinetic_energy_percent": {"Se": 36, "Zn": 35, "S": 15, "Mg": 14}}, {"branches": 1, "range_cm-1": [265, 283], "kinetic_energy_percent": {"S": 40, "Mg": 31, "Zn": 19}}, {"branches": 3, "range_cm-1": [298, 387], "kinetic_energy_percent": {"Mg": 52, "S": 46}}], "zero_point_energy_meV_per_atom": 37.4, "vibrational_free_energy_meV_per_atom": {"50 K": 37, "100 K": 33, "200 K": 17, "298 K": -11, "600 K": -135, "1000 K": -359}, "vibrational_entropy_J_per_K_mol_atoms": {"50 K": 3.3, "100 K": 10.0, "200 K": 22.0, "298 K": 30.7, "600 K": 47.3, "1000 K": 59.8}, "isochoric_heat_capacity_J_per_K_mol_atoms": {"50 K": 6.2, "100 K": 13.6, "200 K": 20.5, "298 K": 22.7, "600 K": 24.4, "1000 K": 24.7}, "isochoric_specific_heat_at_298_K_J_per_g_K": 0.453, "mean_on_site_force_constant_N_per_m": {"Mg": 110, "Zn": 100, "Se": 131, "S": 135}, "rms_displacement_along_one_axis_at_298_K_Å": {"Mg": 0.113, "Zn": 0.114, "Se": 0.101, "S": 0.104}, "rms_displacement_along_one_axis_at_0_K_Å": {"Mg": 0.06, "Zn": 0.049, "Se": 0.043, "S": 0.053}, "rms_displacement_by_axis_at_298_K_Å": {"Mg": {"c": 0.114, "perpendicular to c": 0.112}, "Zn": {"c": 0.113, "perpendicular to c": 0.115}, "Se": {"c": 0.101, "perpendicular to c": 0.1}, "S": {"c": 0.103, "perpendicular to c": 0.105}}}, "ground_state": {"method": "r²SCAN", "program": "dft", "energy_above_hull_meV_per_atom": 26, "magnetic_order": "none"}, "notes_on_the_results": {"notes": ["The zone's boundary is listed only where a wave doubles the cell. The softest mode there has 48% of its kinetic energy on Se and 46% on Zn, and moves the atoms mostly perpendicular to c."]}, "run_times": {"this_property": ["r²SCAN single point, 29 runs: from 14 s (4 atoms, 256 k-points) to 37 s (8 atoms, 128 k-points) on 4 vCPUs (AMD EPYC), summing to 13 min.", "r²SCAN single point, 28 runs (16 atoms, 64 k-points): 12 to 29 s each on 16 vCPUs, summing to 8.0 min.", "r²SCAN DFPT permittivity and Born charges with their ground state (4 atoms, 196 k-points, further k-points of its own for the field's response): 22 s on 4 vCPUs (AMD EPYC).", "phonopy, phonon spectrum and thermal properties from given force constants (4 atoms): 2 s on 4 vCPUs (Intel Xeon).", "phonopy, phonon density of states from given force constants (4 atoms): 2 s on 4 vCPUs (Intel Xeon).", "phonopy, phonon dispersion from given force constants (4 atoms): 1 s on 4 vCPUs (Intel Xeon).", "Together these used 3.0 vCPU-hours."]}}